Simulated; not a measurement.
{"property": "capture of carriers at a defect's level", "host": "monoclinic HfO₂", "formula": "HfO2", "space_group": "P2_1/c", "defect": "F on a site of O next to F on a site of O", "symbol": "F_O–F_O", "level": "(+2/+1)", "lies_on": "site 2 of O's 2 kinds (3 Hf at a mean 2.08 Å in the crystal) and site 2 of O's 2 kinds (3 Hf at a mean 2.08 Å in the crystal)", "series": ["Capture at the levels of F_O–F_O in monoclinic HfO₂", "Capture at the (+2/+1) level of F_O in monoclinic HfO₂, alone and with a neighbouring defect"], "method": "Every value is calculated by DFT, and not measured, in our plane-wave PAW DFT code. Each is under its method's name: the screened hybrid HSE06; DD-r²SCAN, which is r²SCAN with a share of 1/ε∞ = 0.22 of unscreened exact exchange; the middle-range hybrid HISS; or plain r²SCAN, whose gap is too narrow. The cell has 144 sites, on r²SCAN's lattice, with one mean-value k-point and smooth cutoffs centred on 510 eV (HSE06 and HISS) and 570 eV (DD-r²SCAN and r²SCAN). Each charge's start came from a search of many sites, shapes and spins in r²SCAN and HSE06, on an earlier build. HSE06 relaxed those starts. To find two states that a downhill path joins, one charge's structure is then given the other charge and relaxed. Each method relaxed both states at those spins, and followed each along the line through the minima, with closed shells kept unpolarised. Lower electronic states were searched for at both minima's structures, and not at the other points. The points take a looser SCF tolerance than the default, which moved a test's energy by under 0.2 meV. Where the carrier leaves its orbital on the defect, the difference of the two curves is extended as a straight line. Levels have Kumagai and Oba's correction (Phys. Rev. B 89, 195205), and count from that method's own band edges. The ions beyond the cell are added, as a second vibration that a point charge displaces, to the relaxation energies, Huang–Rhys factors, light, barriers and cross-sections. Cross-sections follow Alkauskas, Yan and Van de Walle (Phys. Rev. B 90, 075202), on each method's anharmonic curves. All take HSE06's electron–phonon coupling with the bands within 26 meV of the edge, uncorrected for the cell's charge, and a point charge's Sommerfeld factor at HSE06's harmonic mean mass. That analysis is by our own code. There is no spin–orbit coupling, dispersion term, vibrational entropy or narrowing of the gap by vibrations.", "lab_check": {"result": "This kind missed most of the marks that were set before it was compared with measurements. Only its levels passed. The figures are HSE06's, mostly for Si, Ge and GaN, and no gate oxide or silicon nitride was checked.", "levels": "Passed in HSE06 and DD-r²SCAN, and missed in the other two. 55 of 57 were found, and missed by 0.13 eV on average (10% of the gap), and by up to 0.67. DD-r²SCAN's missed by 0.13, HISS's by 0.18 and r²SCAN's by 0.28. Differences within a host missed by 0.14 eV, which is 90% of their mean size, though those over 0.2 eV had the right sign in 93% of pairs. The only three in oxides (Ga₂O₃ and ZnO) were all about 0.4 eV too shallow (34 to 71% of their depth). HSE06's gaps of GaN and AlN are 8% too narrow, and the other hybrids' 5 to 16% too wide. Oxides' gaps may be further off.", "relaxation_energies": "Missed. 20 were too large by 0.17 eV on average (53% of the measured mean), as an offset and not a factor, and the other hybrids' were larger still. In GaN about 0.07 eV of that comes from how the measured ones are defined. Changes within a host were good to 28%, and those over 0.1 eV had the right sign in 96% of pairs. Ten phonon energies were 37% too low, largely as they leave out the ions beyond the cell.", "light": "Missed. All 16 energies were too low, by 0.45 eV on average (17%; DD-r²SCAN's missed by 12% and HISS's by 11%) and by up to 1.3 in ZnO, though changes over 0.2 eV within a host all had the right sign. Ten widths in GaN were within 11% on average, but their order was unreliable.", "cross_sections": "Missed badly. 30 of 44 got a value. The 16 that release under three times their relaxation energy were off by a median factor of 10, and by up to 10⁵. The other 14 were off by a median factor of about 6,000, and by up to 10¹⁰ or more, nearly all too low, as were all 7 at attractive centres.", "barriers": "Missed. The cross-sections' own had a value for only 11, which missed by 0.02 eV on average, or as much as their size. Of the 16 classical barriers on the curves, 8 were under 0.1 eV, and the rest were 0.12 to 2.3 eV. So a high barrier or a small cross-section here doesn't show that the real capture is slow."}, "known_error": "A random sample, of 69 levels of 25 defects, was repeated in HSE06 in a cell about twice as large, at one k-point. In gaps over 2 eV the levels moved by 0.3% of the gap on average, the relaxation energies by 1.5% of their mean and the barriers by 5% of theirs. In narrower gaps those were 1.3%, 7% and 27%, the last mostly in a few cases. Cross-sections typically moved under twofold, but at worst by over 10⁵ (in Ge). By the later, fuller set of those repeats, about one in nine distances between the minima, and one in seven Huang–Rhys factors, moved by 10% or more. Searching 26 crossings in all coordinates changed their barriers by about 20% of their mean, and lowered 5 by over 0.1 eV. In a small cell, VASP's HSE06 repeated 172 sums of the two relaxation energies to 0.3% of their mean in the wider gaps, and to 0.5% in the narrower. In one more it ended in another electronic state, and was 55% higher. A barrier that rests on an extended curve is rough. Searching 61 defects again, with three times the random moves, found a lower state at 7 of their 183 stable charges (4%).", "definitions": "Q is the mass-weighted distance along the straight line from the higher charge's minimum (x = 0) to the lower's (x = 1). A charge's relaxation energy is its energy at the other's structure above its own minimum. Its phonon energy is from the cell's curvature along Q about that minimum, and its Huang–Rhys factor counts the phonons in its relaxation. A barrier on the curves is the least classical energy at which the two states meet, with the carrier at its band's edge. Tunnelling or a crossing off the line can make a real activation energy far lower, and a repulsive centre's field adds to it. Marcus's is (released − λ)²/4λ, for the mean relaxation energy λ, where the two are within twofold. A capture is inverted if it releases more than the final charge's relaxation energy. Light's energies are vertical ones, between the level and that band's edge. They're given where they lie in the gap and both charges keep the carrier on the defect, and don't show that it glows. A width is at half height, for a Gaussian. It takes one vibration along the line for all those in the cell, and so is narrower than they would give wherever soft and stiff ones both take part. A cross-section is for direct capture by many phonons alone, into one final structure, and is the coefficient over √(3kT/m), with the density-of-states mass. It leaves out capture through excited or hydrogen-like states, other vibrations, Auger capture and light, so a real one can be far larger. The carrier is taken to be in its band, though many oxides trap holes by themselves. A host's atom between the sites, with an empty site beside it, has sometimes just swung aside by about 1 Å, with its bonds whole. A small v is a vacancy.", "notes_with_values_in_HSE06_unless_they_name_another_method": ["In this host HSE06 traps a hole with no defect, about 0.11 eV from its band's edge. So a defect binds one only by as much as its level is deeper than that.", "Some of these results are doubtful; see the notes after them."], "band_gap_eV": {"HSE06": 5.72, "DD-r²SCAN": 6.58, "HISS": 6.58, "r²SCAN": 4.59}, "level_above_valence_band_eV": {"HSE06": 5.39, "DD-r²SCAN": 5.9, "HISS": 6.15}, "distance_between_the_minima_u½Å": {"HSE06": 2.22, "DD-r²SCAN": 2.39, "HISS": 2.38}, "longest_move_of_an_atom_Å": {"HSE06": 0.19, "DD-r²SCAN": 0.2, "HISS": 0.2}, "part_of_each_relaxation_energy_from_ions_beyond_the_cell_eV": 0.28, "states": [{"charge": 2, "net_spin_μB": 0, "structure_in_HSE06": "One F lies on a 3-fold site of O, with 3 Hf at 2.16 to 2.33 Å, 4 O at 2.49 to 2.76 Å and 1 F at 2.66 Å. One F lies on a 3-fold site of O, with 3 Hf at 2.15 to 2.29 Å, 4 O at 2.47 to 2.75 Å and 1 F at 2.66 Å. Those two atoms are 2.66 Å apart.", "relaxation_energy_eV": {"HSE06": 0.99, "DD-r²SCAN": 1.11, "HISS": 1.14}, "phonon_energy_meV": {"HSE06": 34, "DD-r²SCAN": 34, "HISS": 35}, "Huang_Rhys_factor": {"HSE06": 24.0, "DD-r²SCAN": 27.0, "HISS": 28.0}}, {"charge": 1, "net_spin_μB": 1, "structure_in_HSE06": "One F lies on a 3-fold site of O, with 3 Hf at 2.16 to 2.34 Å, 4 O at 2.49 to 2.75 Å and 1 F at 2.67 Å. One F lies on a 3-fold site of O, with 3 Hf at 2.18 to 2.27 Å, 5 O at 2.47 to 2.77 Å and 1 F at 2.67 Å. Those two atoms are 2.67 Å apart.", "relaxation_is_a_rough_one_from_an_extended_curve_in": "HSE06, DD-r²SCAN and HISS", "relaxation_energy_eV": {"HSE06": 0.68, "DD-r²SCAN": 0.82, "HISS": 0.85}, "phonon_energy_meV": {"HSE06": 29, "DD-r²SCAN": 31, "HISS": 31}, "Huang_Rhys_factor": {"HSE06": 17.0, "DD-r²SCAN": 21.0, "HISS": 22.0}}], "electron_capture": {"reaction": "F_O–F_O(+2) + e⁻ → F_O–F_O(+1)", "centre": "attractive", "energy_released_eV": {"HSE06": 0.33, "DD-r²SCAN": 0.68, "HISS": 0.43}, "barrier_rests_on_an_extended_curve_in": "HSE06, DD-r²SCAN and HISS", "barrier_on_the_curves_eV": {"HSE06": 0.05, "DD-r²SCAN": 0.01, "HISS": 0.06}, "Marcus's_barrier_eV": {"HSE06": 0.07, "DD-r²SCAN": 0.02, "HISS": 0.08}, "absorbed_light_that_frees_the_carrier_eV": {"HSE06": 1.32, "DD-r²SCAN": 1.78, "HISS": 1.56}, "doubts_on_the_cross_section": "A value over 2.7e-14 cm² passes what s-wave scattering allows at 300 K, so it only shows that the capture is very fast.", "direct_multiphonon_cross_section_at_300_K_cm²": {"HSE06": 8.5e-13, "DD-r²SCAN": 3.7e-12, "HISS": 5.8e-13}, "its_range_among_the_hybrids_in_decades": 0.8, "in_HSE06": {"coupling_eV_per_u½Å": 0.12, "coupling_taken_at": "F_O–F_O(+1)", "Sommerfeld_factor_at_300_K": 21.0, "coefficient_at_300_K_cm³_per_s": 8e-06, "cross_section_cm²": {"150 K": 1.4e-12, "450 K": 6.7e-13}, "its_activation_energy_near_300_K_eV": -0.02}}, "hole_capture": {"reaction": "F_O–F_O(+1) + h⁺ → F_O–F_O(+2)", "centre": "repulsive", "energy_released_eV": {"HSE06": 5.39, "DD-r²SCAN": 5.9, "HISS": 6.15}, "barrier_on_the_curves_eV": {"HSE06": "over 2.5", "DD-r²SCAN": "over 2.5", "HISS": "over 2.5"}, "Marcus's_barrier_eV": {"HSE06": "over 2.5", "DD-r²SCAN": "over 2.5", "HISS": "over 2.5"}, "emitted_light_eV": {"HSE06": 4.4, "DD-r²SCAN": 4.8, "HISS": 5.01}, "its_width_at_0_K_eV": {"HSE06": 0.54, "DD-r²SCAN": 0.56, "HISS": 0.57}, "doubts_on_the_cross_section": "In HSE06 the capture releases over three times its relaxation energy, where one vibration gives far too little, and other routes usually take over.", "direct_multiphonon_cross_section_at_300_K_cm²": {"HSE06": "under 1e-24", "DD-r²SCAN": "under 1e-24", "HISS": "under 1e-24"}, "in_HSE06": {"coupling_eV_per_u½Å": 0.0048, "coupling_taken_at": "F_O–F_O(+1)", "Sommerfeld_factor_at_300_K": 0.0014}}, "agreement_between_methods": {"the_level_lies": {"in the gap's upper half": "HSE06, DD-r²SCAN and HISS"}, "the_lower_barrier_on_the_curves_is": {"the electron's": "HSE06, DD-r²SCAN and HISS"}, "the_electron's_capture_is": {"not inverted": "HSE06, DD-r²SCAN and HISS"}, "the_hole's_capture_is": {"inverted": "HSE06, DD-r²SCAN and HISS"}, "range_of_λ_among_the_hybrids_as_percent_of_its_mean": 17}, "atoms_in_HSE06": {"orbital_that_takes_the_carrier": "By Löwdin's projections at x = 0.5 and one k-point, which can make like atoms differ, it has 25% on Hf1 (mostly d), 12% on Hf8 (mostly d) and 11% on Hf7 (mostly d), and 27% on the half of the atoms that is furthest from the defect.", "bonds_and_near_distances_that_change_most_Å_from_+2_to_+1": ["O11–Hf6 2.267 → 2.123", "Hf1–Hf8 3.36 → 3.22", "Hf1–O10 2.108 → 2.188", "Hf1–O11 2.064 → 2.126", "Hf1–F2 2.152 → 2.206", "Hf1–O9 2.234 → 2.283", "Hf8–O12 2.023 → 2.067"], "columns": "atom | place at x = 0, in Å from the defect's middle | move to x = 1, in Å | moments at x = 0 and 1, in μB | Bader charges likewise", "nearest_atoms": ["F1 | 0.20 0.40 -1.25 | 0.00 0.01 0.00 | 0.00 0.00 | -0.81 -0.82", "F2 | -0.20 -0.40 1.25 | -0.01 -0.02 0.00 | 0.00 0.01 | -0.81 -0.82", "Hf1 | 1.58 -1.58 1.55 | 0.02 -0.08 -0.04 | 0.00 0.30 | 2.78 2.55", "Hf2 | 2.01 1.56 -1.07 | 0.01 0.00 0.01 | 0.00 0.01 | 2.78 2.77", "Hf3 | -1.09 -1.25 -0.67 | 0.00 0.00 0.01 | 0.00 0.02 | 2.79 2.78", "Hf4 | -1.51 1.17 2.03 | 0.01 -0.01 -0.01 | 0.00 0.00 | 2.79 2.79", "Hf5 | -0.60 1.12 -3.33 | 0.00 0.00 0.00 | 0.00 0.00 | 2.78 2.78", "O1 | -2.46 0.02 0.36 | -0.01 0.00 0.00 | 0.00 0.00 | -1.41 -1.41", "O2 | -2.03 -0.07 -2.26 | 0.00 0.00 0.00 | 0.00 0.00 | -1.41 -1.41", "O3 | 0.71 -2.12 -0.35 | 0.01 0.01 -0.01 | 0.00 0.01 | -1.36 -1.38", "O4 | 1.14 2.12 -2.92 | 0.00 0.00 0.00 | 0.00 0.00 | -1.36 -1.37", "O5 | -0.68 0.38 3.81 | 0.00 0.00 0.00 | 0.00 0.00 | -1.36 -1.36", "O6 | 0.27 2.12 2.23 | 0.01 -0.01 -0.01 | 0.00 0.00 | -1.36 -1.36", "O7 | 0.71 2.95 -0.35 | 0.00 0.01 0.00 | 0.00 0.00 | -1.36 -1.36", "O8 | 0.28 -2.97 2.25 | -0.08 0.03 0.07 | 0.00 0.03 | -1.36 -1.37", "O9 | 2.53 0.03 0.33 | 0.01 0.02 0.00 | 0.00 0.01 | -1.40 -1.41", "O10 | 2.11 -0.08 2.93 | 0.01 -0.01 0.01 | 0.00 0.01 | -1.40 -1.41", "O11 | 3.03 -2.66 0.55 | 0.17 0.05 -0.08 | 0.00 0.06 | -1.40 -1.45", "Hf6 | 4.13 -1.08 -0.66 | 0.00 0.01 -0.01 | 0.00 0.04 | 2.77 2.76", "Hf7 | 1.88 -3.69 -1.10 | 0.01 0.00 0.04 | 0.00 0.13 | 2.79 2.71", "O12 | 4.85 -5.64 1.24 | -0.01 0.01 0.00 | 0.00 0.00 | -1.35 -1.36", "Hf8 | 3.70 -4.15 1.97 | -0.06 0.03 -0.02 | 0.00 0.17 | 2.78 2.67"]}, "curves_in_HSE06": {"columns": "x | Q in u½Å | the cell's energy in eV above its own minimum, of F_O–F_O(+2) | of F_O–F_O(+1). Brackets mark a point that the curve leaves out, as one charge's electrons are changing their state there or before it, and a dash one that wasn't obtained.", "points": ["-1.98 | -4.38 | 2.599 | (2.653)", "-1.44 | -3.20 | 1.397 | (1.480)", "-0.94 | -2.08 | 0.596 | (0.703)", "-0.45 | -0.99 | 0.137 | (0.262)", "0.00 | 0.00 | 0.000 | (0.125)", "0.25 | 0.55 | 0.043 | (0.127)", "0.50 | 1.11 | 0.174 | 0.090", "0.75 | 1.66 | 0.395 | 0.028", "1.00 | 2.22 | 0.706 | 0.000", "1.58 | 3.51 | 1.792 | 0.199", "1.99 | 4.42 | 2.871 | 0.619", "2.46 | 5.45 | 4.407 | 1.412", "2.94 | 6.51 | 6.345 | 2.610"]}, "host_crystal": {"primitive_cell_Å": ["5.1136 0.0000 -0.0068", "0.0000 5.1816 0.0000", "-0.8647 0.0000 5.2237"], "supercell_matrix": [[-1, 2, -1], [1, 2, 1], [2, -1, -1]], "nearest_image_Å": 12.4, "means_over_directions_in_r²SCAN": {"optical_permittivity": 4.55, "static_permittivity": 17.6, "mean_longitudinal_optical_phonon_meV": 83}, "masses_of_one_band_and_valley_in_HSE06": {"electron": {"density_of_states": 1.6, "harmonic_mean": 1.3}, "hole": {"density_of_states": 3.1, "harmonic_mean": 2.7}}}, "notes_on_the_results": {"notes_with_values_in_HSE06_unless_they_name_another_method": ["F_O–F_O(+1) is never the lowest charge (a negative U), by at least 0.16 eV: +2 and 0 are equal at 5.23 eV from the valence band's edge.", "In the search for starts this pair at +2 and +1 lay above its separated parts at every Fermi level, so there it isn't bound, and would last only while they can't move.", "In HSE06 and DD-r²SCAN part of the carrier's orbital lies far from the defect's middle, so its values may depend on the cell's size.", "In r²SCAN a carrier spread over the cell on relaxing, so there are no values."]}, "run_times": ["HSE06 relaxation and search for lower electronic states in our DFT code, 3 runs (144 atoms): 27 to 33 s each on one H100.", "HSE06 in our DFT code: both charges' relaxations, the points of both curves, and the searches for lower electronic states (144 atoms): 223 s on one H100.", "HSE06 relaxation of the perfect supercell, and band edges in the primitive cell, in our DFT code (144 atoms): 19 s on one H200.", "HSE06 electron–phonon couplings with the band edges in our DFT code (144 atoms): 110 s on one H100.", "DD-r²SCAN in our DFT code: both charges' relaxations, the points of both curves, and the searches for lower electronic states (144 atoms): 312 s on one H100.", "DD-r²SCAN relaxation of the perfect supercell, and band edges in the primitive cell, in our DFT code (144 atoms): 26 s on one H200.", "HISS in our DFT code: both charges' relaxations, the points of both curves, and the searches for lower electronic states (144 atoms): 321 s on one H100.", "HISS relaxation of the perfect supercell, and band edges in the primitive cell, in our DFT code (144 atoms): 49 s on one H200.", "r²SCAN in our DFT code: both charges' relaxations, the points of both curves, and the searches for lower electronic states (144 atoms): 1,434 s on 32 vCPUs (Intel Xeon 6975P-C).", "r²SCAN relaxation of the perfect supercell, and band edges in the primitive cell, in our DFT code (144 atoms): 21 s on 32 vCPUs (AMD EPYC)."]}